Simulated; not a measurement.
{"formula": "ZnSeO3", "space_group": "P2_1/c", "property": "Bader charges", "method": {"name": "r²SCAN, with Bader's analysis of the density", "program": "our DFT code", "known_error": "In our tests on over 100 crystals, our DFT code's and VASP's mean charges of an element differed by 0.01 e in the median, and by about 0.3 e at most, in perchlorates, where our DFT code's match a calculation with all the electrons."}, "notes": ["A Bader charge is not an oxidation state: in a salt it's usually smaller, and in an alloy it also counts how the atoms share the space.", "Our own script averages the atoms' charges, and gives any maximum of the density on a bond between two like atoms of a non-metal or metalloid to those atoms.", "The remaining notes are on the crystal's structure and ground state.", "The gap in r²SCAN is typically 20 to 30% too narrow, by our tests."], "caution": "The crystal's structure or ground state is in some doubt; see the notes after the results.", "structure": {"cell": {"a": 5.157, "b": 9.843, "c": 5.875, "beta": 107.19}, "sites": [["Zn", "4e", 0.2222, 0.1845, 0.3388], ["Se", "4e", 0.2943, 0.604, 0.6379], ["O", "4e", 0.0128, 0.7031, 0.5219], ["O", "4e", 0.2048, 0.5139, 0.8459], ["O", "4e", 0.4809, 0.2195, 0.6885]], "relaxed_in": "r²SCAN", "starting_structure": "a guess, made by putting other elements into another crystal's structure, and relaxing or resizing it with learned potentials"}, "values": {"mean_charges_e": {"Zn": 1.41, "Se": 2.06, "O": -1.16}, "mean_basin_volumes_Å3": {"Zn": 10.2, "Se": 16.2, "O": 14.9}}, "ground_state": {"method": "r²SCAN", "program": "our DFT code", "energy_above_hull_meV_per_atom": 17, "magnetic_order": "none"}, "notes_on_the_results": {"notes": ["The remaining notes are on the crystal's structure and ground state.", "The crystal's relaxation moved far from the starting structure.", "The crystal lies 17 meV per atom above another structure of this formula, a measured one (COD 9017370) in space group Pbca."]}, "run_times": {"this_property": ["Our DFT code, r²SCAN single point with Bader charges (20 atoms, 144 k-points): 16 s on 16 vCPUs (AMD EPYC)."]}}